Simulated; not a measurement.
{"material": "amorphous Ti₀.₆Hf₀.₄O₁.₇₁N₀.₁₉ on Si", "family": "amorphous insulators on silicon, germanium and other cubic channels", "design": {"channel": "Si", "host": "Ti", "guest": "Hf", "share": 0.4, "nitrogen": 0.1}, "what": "one periodic stack of amorphous Ti₀.₆Hf₀.₄O₁.₇₁N₀.₁₉ and Si(001), with two interfaces", "formula": "Hf16Ti24N10O81Si88", "method": "A stack is periodic, with two abrupt interfaces on Si(001), and has no native oxide, interlayer, hydrogen or fixed charge. The insulator has just enough extra anions to take the electrons of the faces' cut bonds. The insulator was melted and quenched between the faces by the learned potential PET-MAD, with every mass set to 25 u, under restraints that keep the channel whole, its back bonds free of anions, the anions apart and the film unpolarised. Then r²SCAN relaxed it for up to about eight steps at one k-point, with the channel's inner planes held, and lined up the two sides by the potentials at their atoms. The insulator's edges are medians over 6 cells of the glass alone, which PET-MAD quenched and r²SCAN relaxed. They are from PBE0 with 1/ε∞ of exact exchange, in one snapshot of PET-MAD's zero-point and 300 K vibrations. The channel's edges are HSE06's at r²SCAN's lattice, with the valence edge raised as spin–orbit coupling raises r²SCAN's. The code is our DFT code, but for the channel's lattice and spin–orbit shift and the glass's ε∞, which are VASP's.", "check_against_measurements": {"summary": "This method failed its check, against internal photoemission from one group on 12 channels and photoemission from seven groups on silicon. Between channels, a change in the insulator's conduction edge over the channel's valence edge was 0.68 eV off (root mean square), where 0.5 was allowed and predicting no change gives 0.70. A change of insulator was 0.69 eV off for electrons, against 0.64, and 0.87 for holes, against 0.92. Without silica, both were about twice as far off as predicting no change. Against internal photoemission, the conduction edges of insulators other than silica lay 0.5 eV too low on silicon, on average, and 0.5 eV too high on germanium. Barriers for holes were 0.7 eV too high on average, and Al₂O₃'s and HfO₂'s on silicon 0.9 to 2.3 eV too high. Nine of the alloy channels weren't compared, SiGe among them. The channel's gap, which the barrier for electrons subtracts, is unchecked, as are the density, the permittivity and the bonds.", "properties": {}}, "caveats": ["The potential feels no long-range field, and it sets where the ions near the interface end up, and so the interface's dipole. Melting eight pairs again in r²SCAN moved their mean barriers by up to 0.7 eV, and the standard errors leave that out.", "A stack has a gap if r²SCAN gives it over 0.3 eV at its one k-point. The others are averaged in, and the mean is unsound if they are the majority.", "By our own rule, a cell is partly crystallised if its cations' strongest Bragg peak is over half a perfect crystal's. Glassy ones have 0.15 to 0.4 of it, and some lie between.", "The hybrid's gaps of these glasses can miss those of real films by about 2 eV either way. Silica's is 9.9 eV against a measured 8.9 (Afanas'ev and Stesmans, 2000)."], "against_photoemission": "This very pair wasn't compared. In the check's TiO₂ on Si, the barrier for holes is 1.13 eV above one group's measured value. Nitrogen moves the valence edge, and this design may miss by another amount.", "this_stack": {"electron_barrier_ev": null, "hole_barrier_ev": null, "r2scan_gap_at_one_k_point_ev": 0.234}, "mean_of_all_stacks": {"electron_barrier_ev": null, "hole_barrier_ev": null, "percent_with_a_gap": 20.0}, "partly_crystallised": false, "strongest_bragg_peak_of_the_cations": 0.328, "mean_atom_of_the_channel_faces": {"bonds_to_insulator_anions": 2.0, "bonds_to_insulator_cations": 0.0, "bonds_along_the_face": 0.0, "share_with_under_four_bonds": 0.0}, "largest_force_left_ev_angstrom": 0.239, "quench_ps": 13.8, "structure_from_learned_potential": {"lattice_angstrom": [[10.88, 0.0, 0.0], [0.0, 10.88, 0.0], [0.0, 0.0, 31.263]], "sites_fractional": [["Si", 0.0144, 0.0379, 0.4419], ["Si", 0.2166, 0.2535, 0.4412], ["Si", 0.9699, 0.4796, 0.4329], ["Si", 0.286, 0.7591, 0.439], ["Si", 0.4881, 0.9691, 0.435], ["Si", 0.773, 0.2658, 0.4355], ["Si", 0.5308, 0.5065, 0.4349], ["Si", 0.7168, 0.7289, 0.4343], ["Si", 0.1157, 0.3745, 0.39], ["Si", 0.3705, 0.1296, 0.3997], ["Si", 0.1269, 0.8778, 0.4008], ["Si", 0.3816, 0.6176, 0.3924], ["Si", 0.632, 0.3694, 0.3903], ["Si", 0.8804, 0.1255, 0.3914], ["Si", 0.6169, 0.8664, 0.3871], ["Si", 0.8688, 0.6286, 0.3925], ["Si", 0.9975, 0.2492, 0.3461], ["Si", 0.249, 0.0016, 0.3525], ["Si", 0.0036, 0.7547, 0.3519], ["Si", 0.2487, 0.4993, 0.3491], ["Si", 0.4964, 0.2455, 0.3506], ["Si", 0.7496, 0.9991, 0.349], ["Si", 0.4951, 0.7426, 0.3455], ["Si", 0.7514, 0.5004, 0.3474], ["Si", 0.125, 0.125, 0.3045], ["Si", 0.375, 0.375, 0.3045], ["Si", 0.125, 0.625, 0.3045], ["Si", 0.375, 0.875, 0.3045], ["Si", 0.625, 0.125, 0.3045], ["Si", 0.875, 0.375, 0.3045], ["Si", 0.625, 0.625, 0.3045], ["Si", 0.875, 0.875, 0.3045], ["Si", 0.0, 0.0, 0.261], ["Si", 0.25, 0.25, 0.261], ["Si", 0.0, 0.5, 0.261], ["Si", 0.25, 0.75, 0.261], ["Si", 0.5, 0.0, 0.261], ["Si", 0.75, 0.25, 0.261], ["Si", 0.5, 0.5, 0.261], ["Si", 0.75, 0.75, 0.261], ["Si", 0.125, 0.375, 0.2175], ["Si", 0.375, 0.125, 0.2175], ["Si", 0.125, 0.875, 0.2175], ["Si", 0.375, 0.625, 0.2175], ["Si", 0.625, 0.375, 0.2175], ["Si", 0.875, 0.125, 0.2175], ["Si", 0.625, 0.875, 0.2175], ["Si", 0.875, 0.625, 0.2175], ["Si", 0.0, 0.25, 0.174], ["Si", 0.25, 0.0, 0.174], ["Si", 0.0, 0.75, 0.174], ["Si", 0.25, 0.5, 0.174], ["Si", 0.5, 0.25, 0.174], ["Si", 0.75, 0.0, 0.174], ["Si", 0.5, 0.75, 0.174], ["Si", 0.75, 0.5, 0.174], ["Si", 0.125, 0.125, 0.1305], ["Si", 0.375, 0.375, 0.1305], ["Si", 0.125, 0.625, 0.1305], ["Si", 0.375, 0.875, 0.1305], ["Si", 0.625, 0.125, 0.1305], ["Si", 0.875, 0.375, 0.1305], ["Si", 0.625, 0.625, 0.1305], ["Si", 0.875, 0.875, 0.1305], ["Si", 0.0016, 0.9982, 0.0859], ["Si", 0.2496, 0.2498, 0.0852], ["Si", 0.0026, 0.5002, 0.0868], ["Si", 0.2503, 0.749, 0.0885], ["Si", 0.5017, 0.9963, 0.0873], ["Si", 0.7546, 0.2468, 0.087], ["Si", 0.5015, 0.4981, 0.0871], ["Si", 0.7523, 0.7469, 0.0863], ["Si", 0.1267, 0.3792, 0.0413], ["Si", 0.3779, 0.1215, 0.0433], ["Si", 0.1303, 0.8724, 0.0438], ["Si", 0.3722, 0.6224, 0.046], ["Si", 0.6365, 0.3819, 0.0449], ["Si", 0.8733, 0.1161, 0.0415], ["Si", 0.6219, 0.8644, 0.0436], ["Si", 0.8809, 0.6263, 0.0425], ["Si", 0.9762, 0.2706, 0.003], ["Si", 0.2834, 0.9648, 0.0013], ["Si", 0.0233, 0.7334, 0.9994], ["Si", 0.2339, 0.5293, 0.9979], ["Si", 0.5315, 0.2316, 0.0069], ["Si", 0.7217, 0.0061, 0.9994], ["Si", 0.4822, 0.7499, 0.0001], ["Si", 0.7794, 0.4851, 0.9981], ["O", 0.7391, 0.7518, 0.6655], ["N", 0.3244, 0.2177, 0.8209], ["Hf", 0.4416, 0.8296, 0.8487], ["Ti", 0.6014, 0.6427, 0.7602], ["N", 0.2504, 0.3563, 0.4827], ["O", 0.5918, 0.5425, 0.6378], ["Hf", 0.3738, 0.8321, 0.7393], ["N", 0.0043, 0.8456, 0.6933], ["N", 0.5257, 0.6689, 0.9557], ["O", 0.1042, 0.026, 0.7957], ["O", 0.6458, 0.3482, 0.8923], ["O", 0.4592, 0.4767, 0.7156], ["Hf", 0.5969, 0.8676, 0.666], ["Ti", 0.1522, 0.1294, 0.9277], ["O", 0.4662, 0.7616, 0.6302], ["O", 0.911, 0.3126, 0.8879], ["O", 0.3455, 0.9813, 0.5956], ["O", 0.7009, 0.1796, 0.7557], ["Ti", 0.1846, 0.5167, 0.4976], ["O", 0.2728, 0.8997, 0.8422], ["Ti", 0.421, 0.5757, 0.9144], ["Ti", 0.1511, 0.1767, 0.8165], ["O", 0.4949, 0.4125, 0.5704], ["O", 0.9781, 0.7947, 0.7746], ["Ti", 0.4437, 0.2679, 0.9114], ["O", 0.0583, 0.2114, 0.9643], ["Ti", 0.2009, 0.4115, 0.6015], ["N", 0.9091, 0.0114, 0.4794], ["O", 0.5461, 0.3001, 0.8073], ["O", 0.6239, 0.6176, 0.4487], ["Ti", 0.9094, 0.1334, 0.8803], ["O", 0.0485, 0.2873, 0.7913], ["Hf", 0.0951, 0.7003, 0.7261], ["Ti", 0.6668, 0.6747, 0.9187], ["O", 0.1228, 0.1403, 0.4554], ["O", 0.0692, 0.3484, 0.6352], ["O", 0.5379, 0.9938, 0.8329], ["O", 0.0035, 0.0162, 0.914], ["O", 0.5937, 0.011, 0.468], ["Ti", 0.7523, 0.9668, 0.4912], ["O", 0.7689, 0.3866, 0.782], ["O", 0.3865, 0.8624, 0.9878], ["Ti", 0.3282, 0.8591, 0.6345], ["O", 0.9079, 0.6279, 0.7055], ["O", 0.7393, 0.9368, 0.9529], ["O", 0.258, 0.4533, 0.7915], ["O", 0.8143, 0.4674, 0.6276], ["Hf", 0.033, 0.2223, 0.6863], ["Ti", 0.1365, 0.4132, 0.754], ["O", 0.5163, 0.1251, 0.9028], ["N", 0.8619, 0.3589, 0.9816], ["O", 0.2868, 0.7301, 0.692], ["O", 0.8258, 0.5286, 0.848], ["O", 0.8705, 0.3773, 0.4533], ["O", 0.4657, 0.1687, 0.5437], ["O", 0.4573, 0.2192, 0.7353], ["O", 0.3988, 0.1866, 0.6466], ["O", 0.4887, 0.3101, 0.9649], ["Hf", 0.4236, 0.5871, 0.6691], ["O", 0.5266, 0.7383, 0.7118], ["O", 0.1478, 0.0749, 0.6716], ["O", 0.2254, 0.0043, 0.9558], ["O", 0.1234, 0.6269, 0.987], ["Ti", 0.7405, 0.5771, 0.6658], ["O", 0.3591, 0.6896, 0.8817], ["O", 0.9284, 0.9673, 0.6108], ["O", 0.9577, 0.3326, 0.5532], ["O", 0.3045, 0.4921, 0.6352], ["Ti", 0.9259, 0.8646, 0.9045], ["Ti", 0.0534, 0.9328, 0.647], ["O", 0.9707, 0.7907, 0.9551], ["O", 0.8627, 0.1549, 0.8231], ["O", 0.1688, 0.831, 0.623], ["Ti", 0.9003, 0.3295, 0.6098], ["O", 0.6571, 0.2834, 0.6837], ["O", 0.4731, 0.7631, 0.7897], ["O", 0.5771, 0.8362, 0.8944], ["O", 0.6639, 0.0292, 0.6408], ["N", 0.7442, 0.2678, 0.5782], ["N", 0.7531, 0.6997, 0.7783], ["O", 0.5886, 0.5851, 0.8799], ["O", 0.7325, 0.2269, 0.4844], ["O", 0.7553, 0.8007, 0.4771], ["O", 0.2871, 0.2259, 0.9212], ["O", 0.0942, 0.1708, 0.8699], ["O", 0.0313, 0.5303, 0.4772], ["Hf", 0.5968, 0.3563, 0.7376], ["O", 0.8096, 0.742, 0.8863], ["Hf", 0.4726, 0.1268, 0.795], ["O", 0.1967, 0.2684, 0.721], ["O", 0.4984, 0.4275, 0.4773], ["Hf", 0.8414, 0.8075, 0.725], ["Hf", 0.7464, 0.1293, 0.6945], ["O", 0.7257, 0.4733, 0.5402], ["Ti", 0.8097, 0.3339, 0.5247], ["N", 0.8816, 0.1899, 0.6463], ["Hf", 0.6533, 0.0037, 0.8975], ["Ti", 0.7913, 0.3274, 0.9237], ["Ti", 0.8643, 0.2341, 0.7753], ["Hf", 0.8886, 0.6851, 0.8261], ["O", 0.1821, 0.5128, 0.5562], ["O", 0.7225, 0.9793, 0.5484], ["O", 0.2538, 0.6627, 0.4783], ["O", 0.2141, 0.7813, 0.7692], ["Ti", 0.3859, 0.3802, 0.8191], ["O", 0.5461, 0.519, 0.7959], ["O", 0.3078, 0.5127, 0.9529], ["O", 0.7092, 0.9413, 0.7154], ["O", 0.8181, 0.9767, 0.87], ["O", 0.7761, 0.1565, 0.9193], ["O", 0.1527, 0.5288, 0.7144], ["Ti", 0.6498, 0.4252, 0.5889], ["Hf", 0.412, 0.331, 0.5212], ["Ti", 0.3744, 0.1446, 0.591], ["O", 0.9984, 0.5608, 0.7812], ["O", 0.3856, 0.867, 0.4535], ["Ti", 0.8675, 0.5059, 0.7468], ["O", 0.0227, 0.8048, 0.8569], ["N", 0.6954, 0.5261, 0.7199], ["Ti", 0.1303, 0.8724, 0.8135], ["O", 0.4094, 0.419, 0.8758], ["O", 0.9161, 0.132, 0.7279], ["O", 0.7455, 0.5412, 0.9501], ["O", 0.4103, 0.9461, 0.6816], ["O", 0.3617, 0.0133, 0.7563], ["Hf", 0.6696, 0.4462, 0.8398], ["O", 0.2736, 0.2781, 0.5743], ["Hf", 0.3272, 0.1356, 0.7014], ["O", 0.6228, 0.1192, 0.9912], ["O", 0.9533, 0.371, 0.7242], ["Hf", 0.7858, 0.0728, 0.595]]}, "structure_after_r2scan": {"lattice_angstrom": [[10.88, 0.0, 0.0], [0.0, 10.88, 0.0], [0.0, 0.0, 31.263]], "sites_fractional": [["Si", 0.0111, 0.0431, 0.441], ["Si", 0.2123, 0.2579, 0.4406], ["Si", 0.9669, 0.4849, 0.4296], ["Si", 0.2863, 0.7663, 0.437], ["Si", 0.4888, 0.9739, 0.4335], ["Si", 0.769, 0.2746, 0.434], ["Si", 0.5288, 0.5124, 0.432], ["Si", 0.7167, 0.7317, 0.4323], ["Si", 0.1141, 0.3767, 0.3888], ["Si", 0.3699, 0.1347, 0.4002], ["Si", 0.1256, 0.8822, 0.4011], ["Si", 0.3791, 0.6222, 0.3915], ["Si", 0.6291, 0.3734, 0.3886], ["Si", 0.8774, 0.1299, 0.3915], ["Si", 0.6166, 0.8705, 0.3862], ["Si", 0.8678, 0.6341, 0.3903], ["Si", 0.9961, 0.2494, 0.3455], ["Si", 0.2495, 0.0033, 0.3526], ["Si", 0.0059, 0.7576, 0.351], ["Si", 0.249, 0.5006, 0.3484], ["Si", 0.4956, 0.2462, 0.3498], ["Si", 0.7506, 0.001, 0.3484], ["Si", 0.4962, 0.7438, 0.3449], ["Si", 0.7519, 0.5018, 0.3464], ["Si", 0.125, 0.125, 0.3045], ["Si", 0.375, 0.375, 0.3045], ["Si", 0.125, 0.625, 0.3045], ["Si", 0.375, 0.875, 0.3045], ["Si", 0.625, 0.125, 0.3045], ["Si", 0.875, 0.375, 0.3045], ["Si", 0.625, 0.625, 0.3045], ["Si", 0.875, 0.875, 0.3045], ["Si", 0.0, 0.0, 0.261], ["Si", 0.25, 0.25, 0.261], ["Si", 0.0, 0.5, 0.261], ["Si", 0.25, 0.75, 0.261], ["Si", 0.5, 0.0, 0.261], ["Si", 0.75, 0.25, 0.261], ["Si", 0.5, 0.5, 0.261], ["Si", 0.75, 0.75, 0.261], ["Si", 0.125, 0.375, 0.2175], ["Si", 0.375, 0.125, 0.2175], ["Si", 0.125, 0.875, 0.2175], ["Si", 0.375, 0.625, 0.2175], ["Si", 0.625, 0.375, 0.2175], ["Si", 0.875, 0.125, 0.2175], ["Si", 0.625, 0.875, 0.2175], ["Si", 0.875, 0.625, 0.2175], ["Si", 0.0, 0.25, 0.174], ["Si", 0.25, 0.0, 0.174], ["Si", 0.0, 0.75, 0.174], ["Si", 0.25, 0.5, 0.174], ["Si", 0.5, 0.25, 0.174], ["Si", 0.75, 0.0, 0.174], ["Si", 0.5, 0.75, 0.174], ["Si", 0.75, 0.5, 0.174], ["Si", 0.125, 0.125, 0.1305], ["Si", 0.375, 0.375, 0.1305], ["Si", 0.125, 0.625, 0.1305], ["Si", 0.375, 0.875, 0.1305], ["Si", 0.625, 0.125, 0.1305], ["Si", 0.875, 0.375, 0.1305], ["Si", 0.625, 0.625, 0.1305], ["Si", 0.875, 0.875, 0.1305], ["Si", 0.9998, 0.9992, 0.0862], ["Si", 0.2507, 0.2506, 0.0851], ["Si", 0.0031, 0.5004, 0.0869], ["Si", 0.2507, 0.7486, 0.089], ["Si", 0.5, 0.9986, 0.0868], ["Si", 0.7536, 0.2471, 0.0866], ["Si", 0.5021, 0.4957, 0.0863], ["Si", 0.7517, 0.7475, 0.0866], ["Si", 0.13, 0.3817, 0.0413], ["Si", 0.3754, 0.1218, 0.0413], ["Si", 0.1286, 0.8723, 0.0451], ["Si", 0.3739, 0.624, 0.046], ["Si", 0.6307, 0.3721, 0.0421], ["Si", 0.8765, 0.1214, 0.0407], ["Si", 0.622, 0.8666, 0.0437], ["Si", 0.8791, 0.6259, 0.0426], ["Si", 0.9828, 0.2744, 0.0017], ["Si", 0.2747, 0.9665, 0.0012], ["Si", 0.0264, 0.7318, 0.0012], ["Si", 0.2358, 0.5327, 0.9982], ["Si", 0.5292, 0.2201, 0.0007], ["Si", 0.7271, 0.007, 0.0012], ["Si", 0.4768, 0.7592, 0.0009], ["Si", 0.7802, 0.477, 0.0006], ["O", 0.7176, 0.7725, 0.6674], ["N", 0.3067, 0.2448, 0.8176], ["Hf", 0.4102, 0.8449, 0.8476], ["Ti", 0.5733, 0.6787, 0.762], ["N", 0.2451, 0.3682, 0.4807], ["O", 0.5711, 0.5688, 0.6414], ["Hf", 0.3539, 0.8681, 0.7441], ["N", 0.9886, 0.8745, 0.6974], ["N", 0.5221, 0.6818, 0.9556], ["O", 0.0825, 0.0418, 0.796], ["O", 0.6556, 0.37, 0.8862], ["O", 0.4463, 0.5049, 0.7166], ["Hf", 0.5782, 0.8962, 0.6661], ["Ti", 0.1451, 0.129, 0.9251], ["O", 0.445, 0.7838, 0.6322], ["O", 0.9063, 0.3254, 0.8842], ["O", 0.3284, 0.9989, 0.5949], ["O", 0.6936, 0.2066, 0.7524], ["Ti", 0.1775, 0.5277, 0.4946], ["O", 0.2397, 0.9132, 0.8476], ["Ti", 0.4156, 0.5845, 0.9132], ["Ti", 0.1353, 0.195, 0.8138], ["O", 0.4762, 0.4368, 0.5682], ["O", 0.9442, 0.8093, 0.7785], ["Ti", 0.438, 0.2698, 0.9021], ["O", 0.0699, 0.2259, 0.962], ["Ti", 0.1954, 0.4294, 0.599], ["N", 0.9015, 0.0194, 0.4778], ["O", 0.531, 0.3221, 0.8019], ["O", 0.6231, 0.6214, 0.4466], ["Ti", 0.8975, 0.1473, 0.8775], ["O", 0.0405, 0.3055, 0.7859], ["Hf", 0.0794, 0.7212, 0.7266], ["Ti", 0.6654, 0.6642, 0.9247], ["O", 0.1187, 0.1458, 0.4559], ["O", 0.0548, 0.3769, 0.6302], ["O", 0.4727, 0.9757, 0.8049], ["O", 0.9839, 0.0347, 0.9154], ["O", 0.5971, 0.0146, 0.4662], ["Ti", 0.7506, 0.9631, 0.4907], ["O", 0.7759, 0.4008, 0.7844], ["O", 0.3799, 0.8677, 0.9865], ["Ti", 0.3096, 0.8849, 0.6363], ["O", 0.8926, 0.6561, 0.7093], ["O", 0.7607, 0.9413, 0.9546], ["O", 0.2576, 0.4817, 0.7871], ["O", 0.7958, 0.4976, 0.6267], ["Hf", 0.0207, 0.2532, 0.6815], ["Ti", 0.1354, 0.4487, 0.7491], ["O", 0.526, 0.146, 0.8785], ["N", 0.8689, 0.3619, 0.9803], ["O", 0.2718, 0.7665, 0.6951], ["O", 0.8085, 0.5925, 0.8298], ["O", 0.8662, 0.3868, 0.4507], ["O", 0.4598, 0.1848, 0.5424], ["O", 0.4471, 0.2363, 0.7307], ["O", 0.3913, 0.2099, 0.6423], ["O", 0.4924, 0.29, 0.9563], ["Hf", 0.3968, 0.6154, 0.6709], ["O", 0.5068, 0.7757, 0.7145], ["O", 0.13, 0.1018, 0.6672], ["O", 0.21, 0.0053, 0.9563], ["O", 0.1257, 0.6291, 0.9853], ["Ti", 0.7195, 0.5981, 0.6684], ["O", 0.3458, 0.694, 0.8818], ["O", 0.9036, 0.9878, 0.6148], ["O", 0.9339, 0.3583, 0.5498], ["O", 0.2969, 0.5145, 0.6329], ["Ti", 0.9052, 0.8829, 0.9145], ["Ti", 0.0331, 0.9567, 0.6488], ["O", 0.9743, 0.7969, 0.9573], ["O", 0.857, 0.1585, 0.8198], ["O", 0.1488, 0.8542, 0.6261], ["Ti", 0.8828, 0.3609, 0.6065], ["O", 0.6451, 0.3156, 0.6814], ["O", 0.4245, 0.7513, 0.7905], ["O", 0.5398, 0.8862, 0.8899], ["O", 0.6452, 0.0562, 0.6374], ["N", 0.7187, 0.2975, 0.5769], ["N", 0.6979, 0.7785, 0.7785], ["O", 0.5848, 0.5971, 0.8813], ["O", 0.7202, 0.2468, 0.4832], ["O", 0.7594, 0.799, 0.4758], ["O", 0.2916, 0.206, 0.9121], ["O", 0.0808, 0.1803, 0.868], ["O", 0.0267, 0.5429, 0.4733], ["Hf", 0.5805, 0.3833, 0.7351], ["O", 0.7832, 0.7619, 0.8954], ["Hf", 0.4467, 0.1486, 0.7895], ["O", 0.1856, 0.301, 0.7132], ["O", 0.4981, 0.4333, 0.4751], ["Hf", 0.82, 0.8346, 0.7245], ["Hf", 0.7332, 0.1591, 0.6901], ["O", 0.7046, 0.502, 0.5394], ["Ti", 0.7836, 0.3588, 0.523], ["N", 0.8673, 0.2199, 0.6418], ["Hf", 0.6442, 0.0258, 0.9067], ["Ti", 0.7906, 0.3448, 0.922], ["Ti", 0.8543, 0.2456, 0.7729], ["Hf", 0.8236, 0.7693, 0.8288], ["O", 0.1737, 0.5253, 0.5538], ["O", 0.7209, 0.9897, 0.548], ["O", 0.2519, 0.6715, 0.4767], ["O", 0.1865, 0.8124, 0.7703], ["Ti", 0.3773, 0.4057, 0.8168], ["O", 0.5362, 0.5407, 0.798], ["O", 0.3122, 0.5127, 0.9536], ["O", 0.6949, 0.974, 0.7113], ["O", 0.7898, 0.9875, 0.8705], ["O", 0.771, 0.175, 0.919], ["O", 0.1625, 0.5598, 0.7079], ["Ti", 0.6305, 0.4536, 0.5879], ["Hf", 0.4064, 0.3454, 0.5189], ["Ti", 0.3634, 0.1611, 0.5883], ["O", 0.0213, 0.5722, 0.7711], ["O", 0.3875, 0.8717, 0.4524], ["Ti", 0.8675, 0.5227, 0.749], ["O", 0.9859, 0.8375, 0.8599], ["N", 0.6884, 0.5531, 0.7252], ["Ti", 0.1009, 0.8908, 0.8166], ["O", 0.4043, 0.4301, 0.875], ["O", 0.9053, 0.1592, 0.7225], ["O", 0.7384, 0.527, 0.9511], ["O", 0.3985, 0.9759, 0.681], ["O", 0.3111, 0.0538, 0.7508], ["Hf", 0.6682, 0.4718, 0.8351], ["O", 0.2608, 0.2919, 0.5718], ["Hf", 0.3088, 0.1639, 0.6964], ["O", 0.6146, 0.1006, 0.9813], ["O", 0.9404, 0.4001, 0.7189], ["Hf", 0.7688, 0.0968, 0.5924]]}, "definitions": "The barrier for holes is the channel's valence edge less the insulator's, and that for electrons is the insulator's conduction edge less the channel's. By our own rule, the glass's valence edge passes over one filled level for every 20 anions, which in oxides usually puts it 0.2 to 0.7 eV under the highest, and with nitrogen can put it further. Its conduction edge passes over up to as many empty levels that are spread over fewer than ten atoms.", "notes_on_the_results": {"why_null": "Most of this design's stacks have no gap, so charge can cross their interfaces and pin the line-up. The mean barriers are left null, as are those of each stack with no gap."}, "run_times": ["r²SCAN and HSE06 on the channel's crystal in our DFT code (8 atoms): 26 s on 16 vCPUs (Intel Xeon).", "melt, quench and vibrations of the glass with PET-MAD, 6 runs (102 atoms): 1,006 to 1,178 s each on 4 vCPUs (Intel Xeon).", "r²SCAN relaxation of the glass in our DFT code, 6 runs (102 atoms): 224 to 1,643 s each on 16 vCPUs (AMD EPYC, Intel Xeon).", "levels of the glass in our DFT code, once with HSE06 and twice with dielectric-dependent PBE0, 6 runs (102 atoms): 353 to 1,717 s each on 16 vCPUs (AMD EPYC).", "melt and quench of the insulator on the channel with PET-MAD, 10 runs (219 atoms): 956 to 1,592 s each on 16 vCPUs (AMD EPYC, Intel Xeon).", "r²SCAN relaxation of the stack in our DFT code, 10 runs (219 atoms): 168 to 379 s each on 16 vCPUs (AMD EPYC, Intel Xeon)."]}